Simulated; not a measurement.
{"formula": "Lu5GaS9", "space_group": "P-1", "property": "point defect", "of": {"defect": "interstitial H"}, "method": {"name": "DD-RSH-CAM supercell at one k-point, with the atoms held where r²SCAN left them after a search in PBEsol, and corrected for its size", "program": "VASP 6.6.1, with our DFT code for the band gap and the permittivities, and pydefect 0.10.1 for the correction", "known_error": "Hydrogen's levels were 0.13 eV from measured ones on average in eight semiconductors."}, "notes": ["Charges from +1 to −1 were calculated, in a supercell of 60 atoms whose images lie 11.4 Å apart. There, at one mean-value k-point, away from Γ, VASP relaxed eleven defect structures with PBEsol, and then, with r²SCAN, the best at each charge that the defect held. A relaxation stops, often at its first step in the second functional, once it is predicted to gain under 4 meV more in the first or 8 meV in the second, and that gain is counted. One that runs out of steps may have up to 50 meV left. The size correction (after Kumagai and Oba) uses a static permittivity of 12.2 to 13.5 by axis.", "Only its likeliest places were calculated, so a lower one may have been missed. Only the nearest neighbours are listed, so longer bonds may be left out.", "The remaining notes are on the crystal's structure and ground state.", "The gap in r²SCAN is typically 20 to 30% too narrow, by our tests."], "values": {"host_band_gap_eV": 3.3, "stable_charges": [1, -1], "transition_levels": [{"charges": "+1/-1", "above_valence_band_eV": 2.46, "below_conduction_band_eV": 0.84}]}, "structure": {"cell": {"a": 7.745, "b": 10.045, "c": 10.147, "alpha": 106.29, "beta": 100.27, "gamma": 101.86}, "sites": [["Lu", "2i", 0.0358, 0.1891, 0.4565], ["Lu", "2i", 0.1375, 0.8537, 0.2227], ["Lu", "2i", 0.2486, 0.4896, 0.0101], ["Lu", "2i", 0.3097, 0.8218, 0.8782], ["Lu", "2i", 0.361, 0.1575, 0.7668], ["Ga", "2i", 0.3772, 0.5978, 0.4747], ["S", "2i", 0.0484, 0.6678, 0.9572], ["S", "2i", 0.0869, 0.9819, 0.8147], ["S", "2i", 0.1396, 0.3217, 0.7359], ["S", "2i", 0.1884, 0.6634, 0.6097], ["S", "2i", 0.2324, 0.0038, 0.4942], ["S", "2i", 0.3258, 0.3508, 0.3996], ["S", "2i", 0.3493, 0.6766, 0.2794], ["S", "2i", 0.418, 0.9923, 0.1545], ["S", "2i", 0.4801, 0.3338, 0.0393]], "relaxed_in": "r²SCAN", "starting_structure": "a measured one from the Crystallography Open Database"}, "ground_state": {"method": "r²SCAN", "program": "our DFT code", "energy_above_hull_meV_per_atom": 0, "magnetic_order": "none"}, "notes_on_the_results": {"notes": ["VASP then ran DD-RSH-CAM on three of the defect's structures and on the perfect cell, with the atoms held. Those are the states that were stable in r²SCAN or might become so, and the hybrid hasn't tested any other charge. The valence-band top is the perfect cell's highest level, moved by r²SCAN's step from its k-point to the true top, and the gap of 3.3 eV is DD-RSH-CAM's by our DFT code. DD-RSH-CAM's share of exact exchange falls from 100% at short range to 18% at long range, which is the inverse of the crystal's electronic permittivity, and is half way between at 0.4 Å.", "As the Fermi level rises through the gap, the defect's charge goes from +1 to −1. (+1/−1) lies 2.46 eV above the valence-band top and 0.84 eV below the conduction-band bottom. It takes more than one electron at once (negative U), and there the charge 0 lies 0.80 eV higher by a hydrogen-like estimate.", "Counting from the valence-band top, the study from r²SCAN's energies, in HSE06's gap of 2.8 eV, has (+1/−1) at 2.02 eV. That puts (+1/−1) 0.74 eV below HSE06's conduction-band bottom.", "At a charge of +1, it has 1 S at 1.34 Å. At a charge of −1, it has 3 Lu at 2.09 to 2.13 Å and 1 S at 2.46 Å."]}, "run_times": {"this_property": ["Our DFT code, r²SCAN DFPT permittivity and Born charges with their ground state (30 atoms, 36 k-points, further k-points of its own for the field's response): 4.8 min on 16 vCPUs (Intel Xeon).", "Our DFT code, RPA@r²SCAN dielectric matrix at one q-point with its ground state (30 atoms, 1 k-point, 2,994 empty bands, 100 eV screening cutoff): 3.0 min on 16 vCPUs (Intel Xeon).", "Our DFT code, DD-RSH-CAM single point (30 atoms, 12 k-points): 4.6 min on 32 vCPUs (Intel Xeon).", "Our DFT code, r²SCAN single point (30 atoms, 12 k-points): 46 s on 4 vCPUs (Intel Xeon).", "Our DFT code, HSE06 single point (30 atoms, 12 k-points): 3.4 min on 32 vCPUs (Intel Xeon).", "Our DFT code, r²SCAN single point with band energies (30 atoms, 36 k-points, bands at 4 k-points): 12 s on 16 vCPUs (AMD EPYC).", "Our DFT code, r²SCAN DFPT Γ-point phonons, permittivity and Born charges with their ground state (30 atoms, 36 k-points, further k-points of its own for the field's response): 5.4 min on 16 vCPUs (AMD EPYC).", "pydefect, finite-size charge corrections, 13 runs: 1 to 3 s each on 4 vCPUs (AMD EPYC), summing to 28 s.", "Its runs, timed or not, include those on the perfect crystal, and the semilocal search for the defect's structures."]}}